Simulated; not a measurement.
{"formula": "CePtBr6", "space_group": "C2/m", "property": "spin–orbit splittings at the band edges", "method": {"name": "r²SCAN with spin–orbit coupling", "program": "dft", "known_error": "In our tests on 11 semiconductors with no atom heavier than tellurium, r²SCAN's split-off energies were typically 5% under the measured ones (in Carrier and Wei, arXiv:cond-mat/0403409), while its gaps are usually too narrow, and its spin splittings have had only one test against measurement (Sakano et al., arXiv:1205.3005)."}, "notes": ["The bands, and so the gap, were made self-consistent with spin–orbit coupling, with no atom moved.", "The crystal has an inversion, which with time reversal keeps every level twofold, so no band's spins are split.", "Coordinates of k are in the reciprocal axes of the conventional cell.", "The remaining notes are on the crystal's structure and ground state.", "r²SCAN leaves the 4f electron of trivalent Ce at the Fermi level, which can make an insulator a metal. A partly filled 4f shell has several states in r²SCAN, and a calculation can end in one that is up to 0.1 eV per atom above the lowest.", "With spin–orbit coupling a gap in r²SCAN+rVV10 is usually too narrow, so it needn't be nearer the real one than the gap without."], "caution": "The crystal's structure or ground state is in some doubt; see the notes after the results.", "structure": {"cell": {"a": 7.028, "b": 11.042, "c": 6.751, "beta": 100.52}, "sites": [["Ce", "2a", 0, 0, 0], ["Pt", "2c", 0, 0, 0.5], ["Br", "4i", 0.3587, 0, 0.225], ["Br", "8j", 0.144, 0.1619, 0.7289]], "relaxed_in": "r²SCAN+rVV10", "starting_structure": "a calculated one from the Alexandria database"}, "values": {"r²SCAN_gap_without_the_coupling_eV": 0.5, "r²SCAN_gap_with_the_coupling_eV": 0.37, "valence_top_at": "near k = (0.56, 0.01, 0.02)", "conduction_bottom_at": "near k = (0.32, 0.96, 0)", "valence_spin_splitting_meV": 0, "valence_spin_splitting_coefficient_α_eV_Å": 0, "conduction_spin_splitting_meV": 0, "conduction_spin_splitting_coefficient_α_eV_Å": 0}, "ground_state": {"method": "r²SCAN+rVV10", "program": "dft", "energy_above_hull_meV_per_atom": 119, "magnetic_order": "none"}, "notes_on_the_results": {"notes": ["Without the coupling, the conduction edge at the zone-boundary point k = (0, 1, 0) has three levels within 159 meV. With it, the second pair of levels there lies 103 meV higher than the first, and the third 349 meV higher. The closest fit to one threefold level has a split-off energy of 276 meV, with the reverse of the coupling's sign in p orbitals. That doesn't count as a value, since they may be unrelated f levels of Ce.", "Without the coupling, the valence edge isn't a threefold level that lies clear of the other bands, so it gets no split-off energy.", "The remaining notes are on the crystal's structure and ground state.", "In our tests on compounds of Rh, Ir, Pd, Pt or Au with oxygen or a halogen, so narrow a gap in r²SCAN+rVV10 was typically 45 to 65% narrower than HSE06's, which may itself be too wide.", "Its Ce comes out tetravalent, with no moment, which is doubtful in a compound without N, O, F or Cl: in our tests Ce was trivalent in all 30 such compounds that had a gap and a measured structure, though most of their formulas ask for that. So the real crystal, if it exists, may have moments on Ce, and then a narrower gap or none, whatever the method's usual error."]}, "run_times": {"this_property": ["r²SCAN single point, 2 runs (8 atoms): 14 s (36 k-points) and 30 s (180 k-points) on 4 vCPUs (Intel Xeon).", "r²SCAN single point with band energies (8 atoms, 96 k-points, bands at 147 k-points): 6 s on 16 vCPUs (Intel Xeon).", "r²SCAN single point with band energies (8 atoms, 96 k-points, bands at 21 k-points): 12 s on 4 vCPUs (Intel Xeon).", "r²SCAN+SOC single point with band energies (8 atoms, 60 k-points, with a search for the band edges over many further k-points): 26 s on 16 vCPUs (Intel Xeon).", "Together these used 12 vCPU-minutes."]}}